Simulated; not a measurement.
{"series": "The hops that limit the travel of guests between the sites in α-Al2O3, at the charge +3", "what_changes": "the guest", "about": "These values are gathered from the members' own records, and the series may have further members that aren't given here. A pair of members is compared in the methods that have both. The methods disagree on it if two put it in opposite orders, each by more than any stated margin, and it's otherwise too close to tell if one is within that margin. Signs are counted likewise. A percentage is null where the mean size is within the margin. Agreement between methods doesn't show that they're right.", "quantities": [{"quantity": "the migration volume, in Å³", "methods_and_checks": ["Plane-wave PAW DFT, from supercells' stresses, with each method on its own lattice. This kind missed its check against measurements. The main methods missed five measured migration volumes, all small, by 93% of their mean size on average. Only one was in a host with a gap, germanium, where r²SCAN has the right sign but over twice the size. No saddle's anisotropy was checked. A migration volume can depend on the supercell's size, mostly in oxides and Ge. In r²SCAN a larger supercell changed 13 of 77 migration volumes by over 10% and 0.5 Å³, with a median of 19% among those. Ten of them were among the 32 in oxides, and two among the five in Ge."], "members": [{"member": "an interstitial Co", "note": "By the search, a change of spin on the way could lower the barrier."}, {"member": "an interstitial Ga", "note": "In its lowest form the added Ga has taken a site of Al, and the atom between the sites is the Al that it ousted.", "r²SCAN": 6.7, "HSE06": 6.8, "PBEsol": 6.7}, {"member": "an interstitial In", "note": "In its lowest form the added In has taken a site of Al, and the atom between the sites is the Al that it ousted."}, {"member": "an interstitial N"}]}]}